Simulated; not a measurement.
{"formula": "OsGa2", "space_group": "Fddd", "property": "band gap under pressure", "method": {"name": "r²SCAN, from cells of slightly less and more volume with the shape and atoms relaxed, at 0 K", "program": "dft", "known_error": "In our tests of r²SCAN on nine mostly stiff crystals without moments, the gap's dE/d ln V was on average 1.0 eV from the measured one and its dE/dP 7 meV per GPa, though a soft crystal's error per GPa can be many times that."}, "notes": ["The slopes leave out spin–orbit coupling, which can change them.", "The remaining notes are on the crystal's structure and ground state.", "In an intermetallic compound, boride, carbide or silicide of a transition metal, the gap in r²SCAN can be too wide as well as too narrow."], "caution": "Some of these results are doubtful; see the notes after them.", "values": {"gap_slope_with_pressure_meV_per_GPa": 3.6, "gap_slope_with_log_volume_eV": -0.7, "least_direct_gap_slope_with_log_volume_eV": -0.82, "hydrostatic_bulk_modulus_GPa": 197}, "structure": {"origin_choice": 2, "cell": {"a": 4.718, "b": 8.256, "c": 8.706}, "sites": [["Os", "8a", 0.125, 0.125, 0.125], ["Ga", "16f", 0.125, 0.4577, 0.125]], "relaxed_in": "r²SCAN", "starting_structure": "a calculated one from the Materials Project"}, "ground_state": {"method": "r²SCAN", "program": "dft", "energy_above_hull_meV_per_atom": 60, "band_gap_eV": 0.91, "band_gap_with_spin_orbit_eV": 0.85, "magnetic_order": "none"}, "notes_on_the_results": {"notes": ["With 2% less and more volume (steps of 0.02 in ln V), and the shape and atoms relaxed, the pressure changes by +4.15 and −3.75 GPa, which is a bulk modulus of 197 GPa. Each 1% of volume changes a by 0.33%, b by 0.48% and c by 0.18%.", "The r²SCAN gap changes by +13 meV when squeezed and by −15 meV when stretched, so dE/d ln V is −0.70 eV and dE/dP is 3.6 meV per GPa.", "The least direct gap changes by +17 meV when squeezed and by −16 meV when stretched, so its dE/d ln V is −0.82 eV and its dE/dP is 4.2 meV per GPa.", "A slope of under 1 eV in the volume is within the method's error, so even its sign is unsure.", "The remaining notes are on the crystal's structure and ground state.", "Learned potentials relaxed some other structures of this formula and put them higher, and DFT didn't calculate them, so one may still be lower."]}, "run_times": {"this_property": ["r²SCAN relaxation in a fixed cell, 6 runs (6 atoms, 8×8×8 k-mesh): from 6 s (1 step) to 14 s (2 steps) on 4 vCPUs (AMD EPYC), summing to 51 s.", "r²SCAN single point with band energies, 3 runs (6 atoms, 256 k-points, bands at 47 k-points): 9 s each on 4 vCPUs (AMD EPYC), summing to 27 s.", "Together these used 5.2 vCPU-minutes."]}}